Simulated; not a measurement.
{"formula": "CaCuF4", "space_group": "I4/mcm", "property": "magnetic ordering temperature, exchange couplings and magnons", "method": {"name": "r²SCAN fit to collinear orders' energies, with a classical Monte Carlo", "program": "The DFT code and UppASD 6.0.2", "known_error": "On insulators in our tests, it came within a quarter of the measured ordering temperature for 8 of 17, and was mostly too high."}, "notes": ["The couplings are from the energies of collinear orders, with the relaxed crystal held. 14 runs were made, in cells of up to 24 atoms. The k-meshes have 30 to 75 points.", "The Curie–Weiss temperature is much rougher than an ordering temperature, and can have the wrong sign where couplings compete.", "With the same couplings, quantum spins S would have mean-field and Curie–Weiss temperatures (S + 1)/S times as large as these classical ones.", "The remaining notes are on the crystal's structure and ground state.", "r²SCAN can choose the wrong magnetic order, or give one to a crystal that really has none."], "caution": "Some of these results are doubtful; see the notes after them.", "values": {"neel_temperature_K": null}, "structure": {"cell": {"a": 5.388, "c": 10.294}, "sites": [["Ca", "4a", 0, 0, 0.25], ["Cu", "4d", 0, 0.5, 0], ["F", "16l", 0.1787, 0.6787, 0.1278]], "relaxed_in": "r²SCAN", "starting_structure": "a measured one from the Crystallography Open Database"}, "ground_state": {"method": "r²SCAN", "program": "dft", "energy_above_hull_meV_per_atom": 0, "magnetic_order": "antiferromagnetic"}, "notes_on_the_results": {"notes": ["This fit gave KCuF₃ five times its measured temperature, so with spins on Cu none of the figures below is given as a value.", "They are fitted to E = −Σ J e·e over pairs of unit vectors, so a positive J favours parallel spins. There are 7 couplings, out to 7.6 Å, which take in those of longer bonds. The fit misses the energies by 0.00 meV per spin, where those energies span 1.8 meV per spin. The spins are Cu 1.0 μB, by the orders' net moments.", "The chief couplings in meV, each with the first atom's number of such neighbours and how their spins lie: Cu–Cu +0.05 (4 at 3.81 Å, parallel), 0.00 (2 at 5.15 Å, opposed), −0.01 (4 at 5.39 Å, parallel), −0.37 (4 at 6.40 Å, opposed), −0.03 (4 at 6.40 Å, opposed), 0.00 (8 at 7.45 Å, opposed), 0.00 (2 at 7.62 Å, parallel).", "All of one atom's couplings add up to: Cu +1.77 meV. In such a sum each counts as positive where it favours this order. In the model, parallel spins lie 1.6 meV per spin above this order, with the structure held.", "In the model this order is stable against every small turn, so no spiral, canting or other order lies lower.", "In a classical Monte Carlo (UppASD) it orders at 5.1 K, against 6.9 K in mean field. The Curie–Weiss temperature is −5.5 K.", "Magnons, by UppASD's linear spin-wave theory without anisotropy: their band is 4.1 meV wide, and long waves travel at 2.5 km/s in the fastest direction and 1.4 in the slowest.", "The remaining notes are on the crystal's structure and ground state.", "Without a U, the gap in r²SCAN of a compound with moments on an open d shell can be several times too narrow."]}, "run_times": {"this_property": ["r²SCAN single point, 13 runs (spin-polarised): from 6 s (12 atoms, 75 k-points) to 40 s (24 atoms, 36 k-points) on 4 vCPUs, summing to 4.2 min.", "r²SCAN single point (24 atoms, 30 k-points, spin-polarised): 46 s on 16 vCPUs (Intel Xeon).", "UppASD, classical Heisenberg Monte Carlo temperature scan with the model's ground state and spin waves (4 spins and 56 couplings per cell, supercells of some thousands of spins): 19 s on 16 vCPUs (Intel Xeon).", "Together these used 34 vCPU-minutes."]}}